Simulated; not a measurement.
{"formula": "Sr2CuPtO6", "space_group": "I4/m", "property": "band gap", "method": {"name": "HSE06, without phonons or spin–orbit coupling", "program": "dft", "known_error": "In our tests HSE06 and r²SCAN disagreed on which magnets are half-metals, as on Co₂MnSi and Co₂FeSi, and we have no test of one spin's gap against measurement."}, "notes": ["HSE06 exaggerates a metal's splitting of the spins, and can make a half-metal of one that really has no such gap, or no moments.", "The calculation keeps the crystal's symmetry, so it could miss a gap that needs orbitals or charges to order, or atoms to pair.", "Spin–orbit coupling, which is left out, can open a gap in a partly filled 4d or 5d shell.", "The remaining notes are on the crystal's structure and ground state.", "Without a U, r²SCAN can turn an insulating oxide or halide with moments into a metal.", "The magnetic orders were compared without spin–orbit coupling, which is strong on Pt, and can change which is lowest.", "r²SCAN can give a metal moments that are too large, or that the real one lacks, and can choose the wrong order."], "caution": "The crystal's structure or ground state is in some doubt; see the notes after the results.", "values": {"band_gap_eV": 0.0, "gap_of_one_spin_eV": 3.43, "sizes_of_the_largest_moments_within_atomic_spheres_μB": {"Cu": 0.86, "Pt": 0.52, "O": 0.25}}, "structure": {"cell": {"a": 5.43, "c": 8.234}, "sites": [["Sr", "4d", 0, 0.5, 0.25], ["Cu", "2a", 0, 0, 0], ["Pt", "2b", 0, 0, 0.5], ["O", "4e", 0, 0, 0.2588], ["O", "8h", 0.1953, 0.3042, 0]], "relaxed_in": "r²SCAN", "starting_structure": "a calculated one from the Alexandria database"}, "ground_state": {"method": "r²SCAN", "program": "dft", "energy_above_hull_meV_per_atom": 60, "band_gap_eV": 0.0, "band_gap_with_spin_orbit_eV": 0.0, "magnetic_order": "ferromagnetic"}, "notes_on_the_results": {"notes": ["It is a half-metal in HSE06: the majority spin has a gap of 3.43 eV, with the Fermi level about 0.6 eV above the gap's lower edge.", "In r²SCAN it is a half-metal too.", "The remaining notes are on the crystal's structure and ground state.", "The Cu ions lie on a symmetry axis and, by a rough count from the net moment, may have their d level partly filled. Uniform strains that split it led to no clearly lower state, but no run started from a Jahn–Teller distortion that alternates from ion to ion. So r²SCAN could have missed a gap that needs such a distortion, or an order of the orbitals or charges."]}, "run_times": {"this_property": ["HSE06 single point with band energies, 2 runs (10 atoms, 5×5×5 k-mesh, bands at 14 k-points, spin-polarised): 56 to 76 s each on 16 vCPUs (AMD EPYC).", "PBEsol+U single point, 4 runs (10 atoms, 3×3×3 k-mesh, spin-polarised): 5 to 8 s each on 4 vCPUs (AMD EPYC), summing to 26 s.", "PBEsol+U search for the lowest filling of the orbitals (10 atoms, 3×3×3 k-mesh, spin-polarised, light settings): 21 s on 4 vCPUs (AMD EPYC).", "Together these used 38 vCPU-minutes."]}}